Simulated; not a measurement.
{"formula": "EuCuSn2", "space_group": "Cmcm", "property": "Mössbauer parameters", "of": {"nucleus": "119Sn"}, "method": {"name": "r²SCAN", "program": "dft", "known_error": "In our tests its isomer shifts missed 27 measured ones by 0.12 mm/s on average, and its splittings were typically a quarter off, and too large for tin(II)."}, "notes": ["The parameters are for atoms at rest. Velocities are for the γ ray of 23.87 keV. The splitting has the sign of eQVzz, for the excited level's tabulated quadrupole moment Q of −132 mb (Stone, IAEA, INDC(NDS)-0833, 2021). A site's number counts its element's sites in the structure's order.", "The hyperfine field rests on the calculated magnetic order, leaves out its orbital and dipolar parts, and isn't given as a value. At Sb in Pd₂MnSb it was 15% too large (Phys. Rev. C 13, OSTI 7362589).", "The isomer shift is against CaSnO₃ or SnO₂, from the density at the nucleus by a straight line that is fitted to the measured shifts of 27 sites. How well it ranks similar crystals hasn't been tested.", "Spin–orbit coupling is left out, which can move the gradients at and beside Eu and Sn. In our tests it moved some heavy elements' by next to nothing, and Bi's in Bi₂Se₃ by over half.", "The gradients are those of the magnetic state, whose order, uneven filling of the orbitals or slight distortion can give a site a gradient or an asymmetry that the structure's symmetry forbids.", "The remaining notes are on the crystal's structure and ground state.", "r²SCAN puts Eu's filled 4f levels too high, which narrows the gap of a compound of divalent Eu or closes it, and its volume can be 5% too small.", "r²SCAN can choose the wrong magnetic order in a metal."], "caution": "The crystal's structure or ground state is in some doubt; see the notes after the results.", "structure": {"cell": {"a": 4.503, "b": 19.188, "c": 4.522}, "sites": [["Eu", "4c", 0, 0.108, 0.25], ["Cu", "4c", 0, 0.3249, 0.25], ["Sn", "4c", 0, 0.4567, 0.25], ["Sn", "4c", 0, 0.7491, 0.25]], "relaxed_in": "r²SCAN", "starting_structure": "a calculated one from the Materials Project"}, "values": {"sites": {"Sn1": {"isomer_shift_mm_per_s": 1.87, "quadrupole_splitting_mm_per_s": -0.76, "Vzz_1e21_V_per_m2": 9.15, "asymmetry": 0.13, "Vzz_axis": "along c", "contact_hyperfine_field_T": null}, "Sn2": {"isomer_shift_mm_per_s": 1.97, "quadrupole_splitting_mm_per_s": 1.5, "Vzz_1e21_V_per_m2": -18.1, "asymmetry": 0.03, "Vzz_axis": "along b", "contact_hyperfine_field_T": null}}, "mean_isomer_shift_mm_per_s": 1.92}, "ground_state": {"method": "r²SCAN", "program": "dft", "energy_above_hull_meV_per_atom": 0, "magnetic_order": "antiferromagnetic"}, "notes_on_the_results": {"notes": ["At Sn1 the calculation gives a contact hyperfine field of size 1.1 T.", "At Sn2 the calculation gives a contact hyperfine field of size 1.3 T.", "By Löwdin's projections, Sn1's valence shell holds 1.31 s and 2.92 p electrons, of which the p orbital along the axis of Vzz holds 0.85 electrons, and the two across it 1.03 each on average; Sn2's valence shell holds 1.44 s and 2.93 p electrons, of which the p orbital along the axis of Vzz holds 1.17 electrons, and the two across it 0.88 each on average. These counts move charge from anions to cations, so they compare only between sites with like neighbours, and to about 0.03 electron. In our tests such counts followed large changes of a gradient, but not always those of about 10%. In a few test crystals an s electron was worth about +3.6 mm/s of shift, and a p electron −0.4.", "The remaining notes are on the crystal's structure and ground state.", "Spin–orbit coupling takes the ground state's density of states at the Fermi level from 0.46 to 0.66 per eV per atom. So large a change may come from a sharp peak, and is then unreliable."]}, "run_times": {"this_property": ["r²SCAN single point with electric field gradients, 2 runs (16 atoms, spin-polarised): 83 s (252 k-points) and 12 min (605 k-points) on 16 vCPUs (AMD EPYC).", "r²SCAN single point (16 atoms, 288 k-points, spin-polarised): 2.5 min on 16 vCPUs (AMD EPYC).", "Together these used 4.4 vCPU-hours."]}}